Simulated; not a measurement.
{"material": "MoB on GaAs(001)", "family": "metallic compounds on III–V and II–VI semiconductors", "design": {"semiconductor": "GaAs", "face": "(001)", "contact": "MoB"}, "name": "MoB on GaAs(001)", "semiconductor": "GaAs", "semiconductor_face": "(001)", "contact": "MoB", "contact_structure": "relaxed from COD 9008953", "contact_space_group": "I4_1/amd", "spin": "none, so any magnetic order is left out", "terminating_element": null, "segregated_element": null, "method": "Periodic cells of alternating semiconductor and contact, each with two interfaces and its own orientation of the contact, which takes the strain. The learned potential PET-MAD chose each cell's endings and arrangement. Our DFT code then relaxed all but the semiconductor's middle in r²SCAN (PAW, 480 eV). A barrier joins r²SCAN's Fermi level to the bulk's HSE06 band edges through the electrostatic potential in that middle, with spin–orbit coupling in the valence edge. It and the interface energy are means of the cell's two interfaces. The interface energy is against the bulk semiconductor and the strained contact, whose strain energy is the learned potential's, at the chemical potentials given, which are in the middle of any range that is left free, and against the pure element for any added atoms. That with no reservoir has each cell at the potentials that favour it least, of those that the two crystals allow. A relaxation has settled once its forces are under 0.12 eV/Å and the next step promises under 0.03 eV, or once they are under 0.35 eV/Å and two steps have gained under 0.03 eV.", "check_against_measurements": {"summary": "This method failed its comparison with measurements on such contacts. Against 47 published barriers of cleanly laid contacts on III–V crystals, nearly all pure metals and two on an antimony-covered face, it was 0.30 eV off (root mean square), and 0.19 eV too low on average. The difference between two contacts on one crystal was 0.22 eV off, which is worse than the 0.17 eV of predicting none, though the difference between two semiconductors under one metal did beat that. These compounds, the ordered alloys and interface energies are unchecked. So these values are this method's, and aren't known to be a real contact's.", "properties": {}}, "notes": ["with one cell, the barrier is that of the arrangement found, and another search could give a different one", "arsenic's chemical potential is against its layers as r²SCAN relaxed them, which lie much further apart than in grey arsenic", "every interface is clean and at 0 K; the search lets the outer 3 to 4 Å of each crystal mix, which for a reactive metal can take up most or all of the contact, as that may be only 11 Å thick", "the search is short and can miss the lowest arrangement, and the barriers have no image lowering or band bending", "the k-mesh is shifted to leave out the zone's centre, so states at a band's very edge aren't sampled; a negative barrier means that the Fermi level lies in the band, and its size is rough", "VASP supplied the band edges' small steps from the k-mesh to the true extrema, and the spin–orbit shift"], "caution": "Some of these results are doubtful; see the notes after them.", "electron_barrier_eV": 0.67, "hole_barrier_eV": 0.55, "hse06_band_gap_eV": 1.23, "interface_energy_J_per_m2": 1.88, "interface_energy_with_no_reservoir_J_per_m2": 2.19, "values_are": "means over the cells", "cells_without_a_result": 0, "barrier_standard_error_eV": 0.14, "barrier_standard_error_is": "from the 0.14 eV by which such a contact's cells usually scatter", "chemical_potentials_against_the_elements_eV": {"Ga": -0.45, "As": -0.45, "Mo": -0.53, "B": -0.53}, "cells": [{"contact_face": "(001)", "contact_strains_percent": [1.7, 1.7], "area_angstrom2": 80.4, "formula": "As47B64Ga40Mo64", "electron_barrier_eV": 0.67, "hole_barrier_eV": 0.55, "interface_energy_J_per_m2": 1.88, "k_mesh": [4, 4, 1], "largest_force_eV_per_angstrom": 0.057, "relaxation_settled": true, "thickest_mixed_layer_angstrom": 0.0, "contact_atoms": 128, "contact_atoms_over_3.6_angstrom_from_the_semiconductors": 90, "structure_from_the_learned_potential": {"lattice_angstrom": [[4.01, 8.019, 0.0], [-8.019, 4.01, 0.0], [3.008, 0.005, 41.164]], "species": ["Mo", "Mo", "Mo", "Mo", "Mo", "Mo", "Mo", "Mo", "B", "B", "B", "B", "B", "B", "B", "B", "B", "B", "B", "B", "B", "B", "B", "B", "Mo", "Mo", "Mo", "Mo", "Mo", "Mo", "Mo", "Mo", "As", "As", "As", "As", "As", "As", "Ga", "Ga", "Ga", "Ga", "Ga", "As", "As", "As", "As", "As", "Ga", "Ga", "Ga", "Ga", "Ga", "As", "As", "As", "As", "As", "Ga", "Ga", "Ga", "Ga", "Ga", "As", "As", "As", "As", "As", "Ga", "Ga", "Ga", "Ga", "Ga", "As", "As", "As", "As", "As", "Ga", "Ga", "Ga", "Ga", "Ga", "As", "As", "As", "As", "As", "Ga", "Ga", "Ga", "Ga", "Ga", "As", "As", "As", "As", "As", "Ga", "Ga", "Ga", "Ga", "Ga", "As", "As", "As", "As", "As", "Ga", "Ga", "Ga", "Ga", "Ga", "As", "As", "As", "As", "As", "As", "Mo", "Mo", "Mo", "Mo", "Mo", "Mo", "Mo", "Mo", "B", "B", "B", "B", "B", "B", "B", "B", "B", "B", "B", "B", "B", "B", "B", "B", "Mo", "Mo", "Mo", "Mo", "Mo", "Mo", "Mo", "Mo", "Mo", "Mo", "Mo", "Mo", "Mo", "Mo", "Mo", "Mo", "B", "B", "B", "B", "B", "B", "B", "B", "B", "B", "B", "B", "B", "B", "B", "B", "Mo", "Mo", "Mo", "Mo", "Mo", "Mo", "Mo", "Mo", "Mo", "Mo", "Mo", "Mo", "Mo", "Mo", "Mo", "Mo", "B", "B", "B", "B", "B", "B", "B", "B", "B", "B", "B", "B", "B", "B", "B", "B", "Mo", "Mo", "Mo", "Mo", "Mo", "Mo", "Mo", "Mo"], "cartesian_positions_angstrom": [[-3.507, 10.534, -15.509], [-0.496, 1.485, -15.509], [-4.513, 3.504, -15.506], [0.51, 8.513, -15.505], [1.508, 5.513, -15.495], [-5.511, 6.504, -15.495], [-1.508, 4.51, -15.492], [-2.494, 7.509, -15.49], [-1.503, 9.52, -14.832], [-2.501, 2.494, -14.831], [-4.523, 8.52, -14.819], [0.52, 3.494, -14.818], [-6.508, 4.5, -14.771], [2.505, 7.515, -14.77], [-3.511, 5.489, -14.774], [-0.491, 6.526, -14.771], [0.003, 10.018, -13.881], [-1.004, 3.022, -13.876], [-3.0, 8.994, -13.876], [-4.007, 12.022, -13.824], [-2.002, 6.008, -13.788], [1.038, 7.029, -13.782], [-5.043, 4.987, -13.783], [-6.013, 8.013, -13.768], [-4.007, 6.978, -13.12], [0.005, 5.039, -13.118], [-2.031, 10.955, -13.097], [-1.969, 1.061, -13.096], [-4.983, 10.011, -13.076], [0.979, 2.006, -13.076], [-3.068, 3.981, -13.056], [-0.932, 8.04, -13.054], [-3.136, 8.888, -11.623], [-0.868, 3.126, -11.622], [-4.003, 12.022, -11.593], [0.006, 10.02, -11.468], [-0.268, 6.521, -11.087], [-3.74, 5.493, -11.087], [-6.048, 6.014, -10.455], [2.046, 6.004, -10.46], [-2.113, 2.031, -9.711], [-1.889, 9.984, -9.716], [-2.005, 6.007, -9.555], [2.005, 4.007, -8.818], [-6.068, 4.123, -8.611], [2.061, 7.893, -8.61], [-1.984, 8.034, -8.273], [-2.023, 3.982, -8.27], [-4.145, 8.054, -7.14], [0.137, 3.97, -7.139], [-8.018, 4.006, -7.126], [-4.126, 4.034, -7.042], [0.118, 7.989, -7.044], [-4.009, 2.001, -5.662], [-4.045, 6.056, -5.678], [-4.039, 10.033, -5.685], [0.029, 1.989, -5.685], [0.037, 5.968, -5.678], [2.005, 6.015, -4.253], [-2.005, 2.005, -4.253], [-2.005, 6.015, -4.253], [-2.005, 10.024, -4.253], [-6.015, 6.015, -4.253], [2.005, 8.019, -2.835], [-2.005, 4.01, -2.835], [-2.005, 8.019, -2.835], [-6.015, 4.01, -2.835], [2.005, 4.01, -2.835], [-4.01, 8.019, -1.418], [4.01, 8.019, -1.418], [0.0, 4.01, -1.418], [0.0, 8.019, -1.418], [-4.01, 4.01, -1.418], [-4.01, 10.024, 0.0], [0.0, 2.005, 0.0], [0.0, 6.015, 0.0], [-4.01, 2.005, 0.0], [-4.01, 6.015, 0.0], [-2.005, 6.015, 1.418], [-2.005, 10.024, 1.418], [-6.015, 6.015, 1.418], [2.005, 6.015, 1.418], [-2.005, 2.005, 1.418], [-2.005, 8.019, 2.835], [-6.015, 4.01, 2.835], [2.005, 4.01, 2.835], [2.005, 8.019, 2.835], [-2.005, 4.01, 2.835], [0.0, 4.01, 4.253], [0.0, 8.019, 4.253], [-4.01, 4.01, 4.253], [-4.01, 8.019, 4.253], [0.0, 0.0, 4.253], [0.042, 6.05, 5.678], [-4.022, 1.975, 5.685], [-4.01, 6.014, 5.661], [-4.0, 10.053, 5.685], [-0.045, 1.969, 5.677], [-6.043, 5.905, 7.043], [-1.979, 6.13, 7.044], [-2.006, 10.027, 7.124], [2.04, 6.153, 7.14], [-2.042, 1.875, 7.141], [-2.029, 4.03, 8.277], [-5.995, 8.004, 8.275], [-6.134, 3.957, 8.606], [-1.89, 8.076, 8.608], [2.005, 8.022, 8.819], [-0.003, 4.012, 9.558], [-4.045, 7.904, 9.718], [-3.981, 4.124, 9.721], [-4.004, 11.992, 10.451], [-0.001, 8.057, 10.445], [-0.512, 5.749, 11.09], [0.512, 2.278, 11.091], [-4.012, 6.014, 11.472], [-2.005, 10.025, 11.596], [-5.138, 9.159, 11.626], [-2.876, 2.874, 11.626], [-2.03, 5.08, 13.057], [-5.988, 6.956, 13.058], [0.009, 9.054, 13.082], [-4.015, 11.003, 13.084], [-3.069, 8.053, 13.1], [-4.948, 3.983, 13.101], [0.97, 6.02, 13.121], [-0.967, 2.005, 13.124], [2.004, 8.021, 13.769], [-1.022, 7.053, 13.785], [-6.999, 4.98, 13.788], [-0.0, 4.012, 13.789], [-2.006, 10.026, 13.83], [-2.988, 3.016, 13.88], [-5.033, 9.018, 13.881], [-4.012, 6.017, 13.886], [-0.518, 5.522, 14.776], [0.52, 2.502, 14.778], [-1.506, 8.519, 14.777], [-6.51, 3.515, 14.779], [2.514, 6.533, 14.824], [-2.512, 1.49, 14.825], [-3.512, 4.511, 14.839], [-4.505, 7.523, 14.84], [-1.496, 3.519, 15.495], [1.5, 4.505, 15.496], [0.5, 7.52, 15.499], [-0.494, 0.502, 15.5], [-2.502, 6.523, 15.51], [-5.513, 5.509, 15.512], [-3.494, 9.527, 15.515], [-4.522, 2.506, 15.515], [-0.497, 5.519, 17.286], [0.502, 2.506, 17.286], [-4.506, 7.523, 17.296], [-3.508, 4.512, 17.296], [-2.502, 1.505, 17.289], [2.508, 6.519, 17.29], [-6.512, 3.511, 17.289], [-1.502, 8.523, 17.288], [-1.502, 3.51, 17.974], [-0.501, 0.502, 17.978], [-5.512, 5.516, 17.98], [-4.508, 2.505, 17.981], [0.504, 7.52, 17.978], [1.505, 4.512, 17.975], [-3.508, 9.525, 17.982], [-2.504, 6.516, 17.98], [0.002, 4.011, 19.003], [-7.016, 5.014, 19.007], [-4.008, 6.016, 19.01], [-3.005, 3.007, 19.008], [2.006, 8.021, 19.007], [-5.012, 9.024, 19.009], [-2.003, 10.025, 19.009], [-1.0, 7.018, 19.007], [-2.0, 5.015, 19.695], [-0.999, 2.009, 19.694], [-6.015, 7.02, 19.695], [-5.011, 4.012, 19.696], [0.002, 9.024, 19.695], [1.004, 6.017, 19.694], [-4.007, 11.031, 19.695], [-3.003, 8.023, 19.697], [0.004, 4.013, 21.472], [-7.013, 5.012, 21.472], [-4.005, 6.016, 21.473], [-3.004, 3.01, 21.471], [2.009, 8.019, 21.473], [-5.009, 9.025, 21.474], [-2.002, 10.026, 21.473], [-0.998, 7.017, 21.474], [-2.002, 5.013, 22.161], [-1.0, 2.005, 22.158], [-6.011, 7.018, 22.16], [-5.01, 4.01, 22.16], [0.002, 9.021, 22.16], [1.005, 6.015, 22.164], [-4.008, 11.026, 22.162], [-3.005, 8.02, 22.162], [-1.499, 3.508, 23.189], [-0.499, 0.5, 23.189], [-5.509, 5.514, 23.188], [-4.509, 2.505, 23.188], [0.505, 7.517, 23.194], [1.507, 4.511, 23.194], [-3.505, 9.522, 23.192], [-2.503, 6.516, 23.192], [-0.499, 5.514, 23.881], [0.508, 2.504, 23.873], [-4.505, 7.519, 23.879], [-3.504, 4.509, 23.879], [-2.503, 1.505, 23.872], [2.514, 6.514, 23.881], [-6.51, 3.51, 23.88], [-1.499, 8.52, 23.88]]}, "structure_relaxed_in_r2scan": {"lattice_angstrom": [[4.01, 8.019, 0.0], [-8.019, 4.01, 0.0], [3.006, 0.007, 41.179]], "species": ["Mo", "Mo", "Mo", "Mo", "Mo", "Mo", "Mo", "Mo", "B", "B", "B", "B", "B", "B", "B", "B", "B", "B", "B", "B", "B", "B", "B", "B", "Mo", "Mo", "Mo", "Mo", "Mo", "Mo", "Mo", "Mo", "As", "As", "As", "As", "As", "As", "Ga", "Ga", "Ga", "Ga", "Ga", "As", "As", "As", "As", "As", "Ga", "Ga", "Ga", "Ga", "Ga", "As", "As", "As", "As", "As", "Ga", "Ga", "Ga", "Ga", "Ga", "As", "As", "As", "As", "As", "Ga", "Ga", "Ga", "Ga", "Ga", "As", "As", "As", "As", "As", "Ga", "Ga", "Ga", "Ga", "Ga", "As", "As", "As", "As", "As", "Ga", "Ga", "Ga", "Ga", "Ga", "As", "As", "As", "As", "As", "Ga", "Ga", "Ga", "Ga", "Ga", "As", "As", "As", "As", "As", "Ga", "Ga", "Ga", "Ga", "Ga", "As", "As", "As", "As", "As", "As", "Mo", "Mo", "Mo", "Mo", "Mo", "Mo", "Mo", "Mo", "B", "B", "B", "B", "B", "B", "B", "B", "B", "B", "B", "B", "B", "B", "B", "B", "Mo", "Mo", "Mo", "Mo", "Mo", "Mo", "Mo", "Mo", "Mo", "Mo", "Mo", "Mo", "Mo", "Mo", "Mo", "Mo", "B", "B", "B", "B", "B", "B", "B", "B", "B", "B", "B", "B", "B", "B", "B", "B", "Mo", "Mo", "Mo", "Mo", "Mo", "Mo", "Mo", "Mo", "Mo", "Mo", "Mo", "Mo", "Mo", "Mo", "Mo", "Mo", "B", "B", "B", "B", "B", "B", "B", "B", "B", "B", "B", "B", "B", "B", "B", "B", "Mo", "Mo", "Mo", "Mo", "Mo", "Mo", "Mo", "Mo"], "cartesian_positions_angstrom": [[-3.505, 10.531, -15.538], [-0.495, 1.486, -15.538], [-4.515, 3.502, -15.521], [0.51, 8.512, -15.522], [1.52, 5.508, -15.507], [-5.527, 6.504, -15.508], [-1.516, 4.496, -15.51], [-2.485, 7.52, -15.511], [-1.505, 9.53, -14.833], [-2.497, 2.484, -14.834], [-4.529, 8.522, -14.816], [0.525, 3.493, -14.814], [-6.51, 4.502, -14.772], [2.508, 7.512, -14.773], [-3.509, 5.492, -14.778], [-0.494, 6.523, -14.777], [0.004, 10.017, -13.896], [-0.998, 3.016, -13.881], [-3.006, 9.0, -13.882], [-4.006, 12.022, -13.837], [-2.001, 6.008, -13.812], [1.029, 7.017, -13.785], [-5.032, 4.997, -13.784], [-6.012, 8.012, -13.778], [-4.018, 6.972, -13.13], [0.015, 5.044, -13.129], [-2.031, 10.983, -13.099], [-1.972, 1.032, -13.099], [-5.005, 10.006, -13.085], [1.002, 2.008, -13.084], [-3.063, 3.983, -13.06], [-0.939, 8.033, -13.06], [-3.118, 8.854, -11.628], [-0.885, 3.16, -11.628], [-4.006, 12.022, -11.562], [0.003, 10.017, -11.442], [-0.253, 6.524, -11.064], [-3.749, 5.492, -11.065], [-6.061, 6.023, -10.433], [2.058, 5.992, -10.434], [-2.136, 2.007, -9.714], [-1.87, 10.013, -9.716], [-2.002, 6.01, -9.555], [2.008, 4.003, -8.798], [-6.07, 4.137, -8.592], [2.063, 7.883, -8.594], [-1.999, 8.048, -8.272], [-2.007, 3.974, -8.271], [-4.147, 8.056, -7.123], [0.142, 3.968, -7.124], [-8.019, 4.008, -7.107], [-4.112, 4.033, -7.045], [0.106, 7.99, -7.045], [-4.01, 2.002, -5.66], [-4.04, 6.054, -5.673], [-4.033, 10.035, -5.671], [0.024, 1.991, -5.671], [0.031, 5.97, -5.673], [2.005, 6.015, -4.253], [-2.005, 2.005, -4.253], [-2.005, 6.015, -4.253], [-2.005, 10.024, -4.253], [-6.015, 6.015, -4.253], [2.005, 8.019, -2.835], [-2.005, 4.01, -2.835], [-2.005, 8.019, -2.835], [-6.015, 4.01, -2.835], [2.005, 4.01, -2.835], [-4.01, 8.019, -1.418], [4.01, 8.019, -1.418], [0.0, 4.01, -1.418], [0.0, 8.019, -1.418], [-4.01, 4.01, -1.418], [-4.01, 10.024, 0.0], [0.0, 2.005, 0.0], [0.0, 6.015, 0.0], [-4.01, 2.005, 0.0], [-4.01, 6.015, 0.0], [-2.005, 6.015, 1.418], [-2.005, 10.024, 1.418], [-6.015, 6.015, 1.418], [2.005, 6.015, 1.418], [-2.005, 2.005, 1.418], [-2.005, 8.019, 2.835], [-6.015, 4.01, 2.835], [2.005, 4.01, 2.835], [2.005, 8.019, 2.835], [-2.005, 4.01, 2.835], [0.0, 4.01, 4.253], [0.0, 8.019, 4.253], [-4.01, 4.01, 4.253], [-4.01, 8.019, 4.253], [0.0, 0.0, 4.253], [0.042, 6.045, 5.672], [-4.021, 1.981, 5.67], [-4.01, 6.015, 5.659], [-3.997, 10.048, 5.67], [-0.042, 1.974, 5.672], [-6.04, 5.91, 7.044], [-1.979, 6.119, 7.043], [-2.005, 10.025, 7.105], [2.045, 6.154, 7.123], [-2.043, 1.866, 7.123], [-2.037, 4.014, 8.269], [-5.981, 8.016, 8.269], [-6.146, 3.952, 8.591], [-1.872, 8.077, 8.59], [2.005, 8.02, 8.795], [0.001, 4.01, 9.553], [-4.015, 7.887, 9.713], [-4.003, 4.144, 9.712], [-4.024, 11.979, 10.43], [0.016, 8.07, 10.429], [-0.516, 5.759, 11.06], [0.518, 2.261, 11.06], [-4.008, 6.014, 11.439], [-2.003, 10.023, 11.558], [-5.17, 9.138, 11.624], [-2.846, 2.893, 11.624], [-2.024, 5.072, 13.056], [-5.992, 6.958, 13.055], [0.013, 9.026, 13.08], [-4.019, 11.024, 13.08], [-3.043, 8.048, 13.094], [-4.975, 3.98, 13.094], [0.966, 6.027, 13.126], [-0.963, 1.994, 13.126], [2.006, 8.02, 13.773], [-1.008, 7.04, 13.78], [-7.008, 4.99, 13.78], [0.002, 4.011, 13.808], [-2.004, 10.024, 13.832], [-2.991, 3.006, 13.877], [-5.026, 9.023, 13.877], [-4.008, 6.014, 13.893], [-0.514, 5.518, 14.772], [0.517, 2.503, 14.772], [-1.503, 8.519, 14.768], [-6.514, 3.51, 14.768], [2.517, 6.537, 14.811], [-2.514, 1.483, 14.81], [-3.522, 4.506, 14.829], [-4.495, 7.524, 14.829], [-1.51, 3.524, 15.506], [1.515, 4.495, 15.505], [0.499, 7.534, 15.502], [-0.497, 0.488, 15.504], [-2.503, 6.524, 15.517], [-5.514, 5.508, 15.517], [-3.495, 9.524, 15.534], [-4.522, 2.504, 15.534], [-0.495, 5.518, 17.276], [0.5, 2.504, 17.276], [-4.51, 7.52, 17.286], [-3.506, 4.51, 17.286], [-2.509, 1.5, 17.282], [2.509, 6.517, 17.282], [-6.514, 3.505, 17.28], [-1.502, 8.525, 17.28], [-1.501, 3.511, 17.976], [-0.502, 0.499, 17.98], [-5.512, 5.512, 17.981], [-4.506, 2.506, 17.983], [0.505, 7.52, 17.98], [1.504, 4.509, 17.976], [-3.51, 9.524, 17.983], [-2.504, 6.516, 17.981], [0.001, 4.011, 18.996], [-7.016, 5.015, 19.001], [-4.007, 6.015, 19.006], [-3.002, 3.006, 19.006], [2.007, 8.019, 19.01], [-5.013, 9.022, 19.009], [-2.004, 10.024, 19.01], [-1.001, 7.016, 19.004], [-2.002, 5.01, 19.697], [-1.002, 2.009, 19.696], [-6.014, 7.02, 19.694], [-5.01, 4.005, 19.697], [-0.0, 9.023, 19.697], [1.005, 6.011, 19.692], [-4.006, 11.025, 19.701], [-3.006, 8.025, 19.698], [0.004, 4.011, 21.482], [-7.011, 5.011, 21.475], [-4.01, 6.015, 21.474], [-3.01, 3.005, 21.478], [2.005, 8.018, 21.478], [-5.014, 9.021, 21.481], [-2.001, 10.025, 21.476], [-0.996, 7.02, 21.477], [-2.001, 5.012, 22.171], [-1.001, 2.005, 22.167], [-6.013, 7.019, 22.166], [-5.01, 4.01, 22.164], [0.002, 9.018, 22.167], [1.005, 6.015, 22.176], [-4.01, 11.027, 22.173], [-3.006, 8.019, 22.167], [-1.502, 3.51, 23.193], [-0.5, 0.501, 23.194], [-5.51, 5.516, 23.19], [-4.512, 2.502, 23.191], [0.506, 7.517, 23.199], [1.503, 4.511, 23.198], [-3.503, 9.521, 23.195], [-2.506, 6.517, 23.194], [-0.502, 5.516, 23.899], [0.505, 2.507, 23.888], [-4.508, 7.519, 23.892], [-3.509, 4.508, 23.894], [-2.506, 1.504, 23.888], [2.513, 6.51, 23.897], [-6.51, 3.509, 23.894], [-1.503, 8.522, 23.892]]}}], "notes_on_the_results": {"notes": ["in cell 1 the two interfaces together are rich in the semiconductor's anions, as the search could choose among a face's endings and add atoms; a real contact with fewer to draw on could have another barrier", "the search could add or remove atoms at the chemical potentials given, as if from a reservoir, and the interface energy includes what that gained; had the two crystals been their only source, with pure elements left over, the same cells would give 2.19 J/m², or less if those elements reacted in turn", "the calculated gap is 0.2 to 0.4 eV narrower than the measured one"]}, "run_times": ["structure search with the learned potential PET-MAD, 3 runs (196 to 305 atoms): 676 to 1,550 s each on 16 vCPUs (AMD EPYC, Intel Xeon).", "r²SCAN relaxation in our DFT code (215 atoms): 365 s on 16 vCPUs (AMD EPYC).", "r²SCAN single point in our DFT code (215 atoms): 802 s on 60 vCPUs (AMD EPYC)."]}